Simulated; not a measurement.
{"formula": "Tl2OsCl6", "space_group": "C2/m", "property": "band gap", "method": {"name": "HSE06, without phonons or spin–orbit coupling", "program": "dft", "known_error": "In our one test on a magnet of a 4d or 5d metal HSE06's gap was about 2 eV wider than the measured one, and in 44 magnetic insulators of 3d metals it missed by 0.7 eV on average."}, "notes": ["Whether the gap is direct is judged in the zone of the magnetic cell, which is twice as large as the crystal's primitive cell and folds its bands.", "Spin–orbit coupling, which is left out, may change this gap.", "The remaining notes are on the crystal's structure and ground state.", "The magnetic orders were compared without spin–orbit coupling, which is strong on Os, and can change which is lowest.", "r²SCAN+rVV10 can choose the wrong magnetic order, or give one to a crystal that really has none."], "caution": "The crystal's structure or ground state is in some doubt; see the notes after the results.", "structure": {"cell": {"a": 11.605, "b": 6.913, "c": 5.677, "beta": 89.46}, "sites": [["Tl", "4i", 0.3417, 0, 0.7748], ["Os", "2a", 0, 0, 0], ["Cl", "4i", 0.1594, 0, 0.2375], ["Cl", "8j", 0.0863, 0.2447, 0.7706]], "relaxed_in": "r²SCAN+rVV10", "starting_structure": "a calculated one from the Open Quantum Materials Database"}, "values": {"band_gap_eV": 1.37, "gap_type": "indirect", "least_direct_gap_eV": 1.47, "band_gap_with_spin_orbit_eV": null}, "ground_state": {"method": "r²SCAN+rVV10", "program": "dft", "energy_above_hull_meV_per_atom": 27, "band_gap_eV": 0.25, "band_gap_with_spin_orbit_eV": 0.17, "magnetic_order": "antiferromagnetic"}, "notes_on_the_results": {"notes": ["HSE06 with spin–orbit coupling isn't set up here for magnets. The change that the coupling makes in r²SCAN+rVV10 would leave a gap of 1.29 eV, but what it does to this partly filled shell there needn't hold in HSE06.", "The remaining notes are on the crystal's structure and ground state.", "The crystal's strongest bonds, judged by their lengths, formed layers before its relaxation, and now form a three-dimensional network.", "The crystal lies 27 meV per atom above another structure of this formula, one built by analogy with a form of Tl₂ZrCl₆, in space group I4/mmm.", "The starting and relaxed structures are both distorted forms of one more symmetric crystal, but about different axes of it. The given structure, and any values by direction, are those of one domain of that distortion. A mixture of domains, or warmth, could average the distortion out."]}, "run_times": {"this_property": ["HSE06 single point with band energies (18 atoms, 18 k-points, bands at 10 k-points, spin-polarised): 50 s on 16 vCPUs (AMD EPYC)."]}}